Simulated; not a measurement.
{"formula": "Co5RhS8", "space_group": "F-43m", "property": "dielectric response", "method": {"name": "PBEsol+U (U = 3.32 eV on Co and 3.5 eV on Rh) perturbation theory, at 0 K, in its magnetic order", "program": "dft", "known_error": "In our tests of PBEsol on magnetic insulators, nearly all with a U, the electronic permittivity was typically 17% above the measured one (17 crystals, whose mean errors ran from 5 to 40%), and the static one typically 15% off, mostly too high, and at worst by about 43% (19, many measured at room temperature), but no tested crystal had a moment on a 4d or 5d metal."}, "notes": ["The remaining notes are on the crystal's structure and ground state.", "r²SCAN's large moments can open a gap in a chalcogenide or pnictide of Fe, Co or Ni that is really a metal, as FeSe is, though a real gap may also be over twice as wide.", "r²SCAN can choose the wrong magnetic order, or give one to a crystal that really has none."], "caution": "Some of these results are doubtful; see the notes after them.", "values": {"static_permittivity": null, "electronic_permittivity": null, "ionic_permittivity": null, "refractive_index": null, "principal_refractive_indices": null, "birefringence": null, "reflectance_below_the_gap": null, "electronic_polarisability_Å3_per_formula_unit": null, "static_permittivity_tensor": null, "electronic_permittivity_tensor": null, "born_charges_e": null, "infrared_active_frequencies_cm-1": null, "permittivity_that_each_adds": null, "other_optical_frequencies_cm-1": null, "highest_polar_longitudinal_frequency_cm-1": null}, "structure": {"cell": {"a": 9.457}, "sites": [["Co", "4a", 0, 0, 0], ["Co", "16e", 0.625, 0.625, 0.625], ["Rh", "4c", 0.25, 0.25, 0.25], ["S", "16e", 0.3887, 0.3887, 0.3887], ["S", "16e", 0.864, 0.864, 0.864]], "relaxed_in": "r²SCAN", "starting_structure": "a calculated one from the Alexandria database"}, "ground_state": {"method": "r²SCAN", "program": "dft", "energy_above_hull_meV_per_atom": 57, "magnetic_order": "ferrimagnetic"}, "notes_on_the_results": {"notes": ["In r²SCAN the gap is under 0.3 eV, so the crystal was relaxed again in PBEsol+U, with a U of 3.32 eV on Co and 3.5 eV on Rh. These results are for that crystal, and the structure that is given is the one from which it began. The new cell is 1.4% smaller, and its gap on the k-mesh is 0.08 eV.", "The numbers that follow are only as calculated, and are too unsure to count as results. In PBEsol+U the gap is only 0.07 eV, under our limit of 0.1 eV, below which the response to a field may not be converged.", "The k-mesh may be coarse for the vibrations. It wasn't refined further, since a small error in their forces would change the static permittivity by under 4%.", "Electronic permittivity ε∞, with the ions held: 39.64. Well below the gap and above the vibrations, the mean gives a refractive index of 6.296. The least direct gap is only 0.48 eV in PBEsol+U, whose gaps are usually too narrow, so the electronic permittivity and the figures that grow with it may be too large. In our tests r²SCAN's ε∞ was 7% above measurement in GaAs, but 29% in Cu₂O, whose band edge has d states.", "Born charges in e, as means over directions: Co1 +2.18, Co2 +0.28 (principal values −0.16, −0.16 and +1.16), Rh +1.14, S1 −0.19 (principal values −0.89, −0.89 and +1.22), S2 −0.92 (principal values −1.10, −1.10 and −0.56).", "Static permittivity, with the ions free and the cell held: 41.2. Of the 1.54 that the ions add to the mean permittivity, 0.54 comes from the vibration at 156 cm⁻¹ (kinetic energy 73% Co and 27% S), 0.49 from that at 129 cm⁻¹ (65% Rh, 20% S and 15% Co) and 0.39 from that at 376 cm⁻¹ (54% S and 45% Co). The polar vibrations' mean frequency, weighted by what each adds and taken over inverse squares, is 166 cm⁻¹.", "Optical vibrations at Γ, without the longitudinal shift, in cm⁻¹: 129* (×3), 156* (×3), 163 (×3), 257 (×2), 266* (×3), 276 (×3), 294 (×2), 321, 330* (×3), 354 (×2), 355 (×3), 372* (×3), 376* (×3), 379, 393* (×3), 412. Those marked * are infrared-active. The lowest optical vibration's kinetic energy is 65% Rh, 20% S and 15% Co, and the highest one's 100% S. With the field that a long polar wave brings, the polar vibrations reach 393 cm⁻¹ at most, so the highest frequency is still the 412 of one that isn't polar."]}, "run_times": {"this_property": ["r²SCAN+U single point, 13 runs (14 atoms, spin-polarised): from 8 s (3×3×3 k-mesh, light settings) to 40 s (4×4×4 k-mesh) on 4 vCPUs (AMD EPYC), summing to 4.2 min.", "r²SCAN+U search for the lowest filling of the orbitals, 2 runs (14 atoms, 16 k-points, spin-polarised, light settings): 10 to 26 s each on 4 vCPUs (AMD EPYC).", "r²SCAN+U relaxation (14 atoms, 5×5×5 k-mesh, spin-polarised, 5 steps): 10 s on 16 vCPUs (AMD EPYC).", "PBEsol+U single point, 9 runs (14 atoms, spin-polarised): from 5 s (3×3×3 k-mesh, light settings) to 16 s (432 k-points) on 4 vCPUs (AMD EPYC), summing to 77 s.", "PBEsol+U search for the lowest filling of the orbitals, 2 runs (14 atoms, 16 k-points, spin-polarised, light settings): 5 to 10 s each on 4 vCPUs (AMD EPYC).", "PBEsol+U relaxation (14 atoms, 6×6×6 k-mesh, spin-polarised, 4 steps): 23 s on 16 vCPUs (Intel Xeon).", "PBEsol+U single point with band energies (14 atoms, 432 k-points, bands at 46 k-points, spin-polarised): 16 s on 16 vCPUs (Intel Xeon).", "PBEsol+U single point with band energies (14 atoms, 432 k-points, bands at 17 k-points, spin-polarised): 25 s on 4 vCPUs (AMD EPYC).", "PBEsol+U DFPT Γ-point phonons, permittivity and Born charges with their ground state (14 atoms, 6×6×6 k-mesh, further k-points of its own for the field's response, spin-polarised): 2.1 min on 16 vCPUs (AMD EPYC).", "Together these used 74 vCPU-minutes."]}}